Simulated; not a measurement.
{"formula": "Sm(SeO3)Cl", "space_group": "Pnma", "property": "orbital make-up of the electronic states", "method": {"name": "r²SCAN, with Löwdin's projections of the states", "program": "our DFT code", "known_error": "In our tests on 61 crystals, our DFT code and VASP agreed within 0.05 eV on a centre and 1 point on a share nine times in ten, but another choice of orbitals often changes a share by 10 to 60% of itself, and typically moves a centre by 0.1 eV, or by 0.3 for an early metal's d and 0.7 for a metal's p."}, "notes": ["Our DFT code projects the states on free atoms' orbitals, made orthogonal by Löwdin's method, and our own script averages over energy, so counts and shares are approximate.", "A shell's centre is the mean energy of the middle 80% of its filled states, over all its element's atoms, and its marks are the means around their 10% and 90% points. Its count includes its share of the bonds, so a formally empty shell has one too.", "What a shell has below the lowest energy that is counted, as in the 2s bands of N, O and F, is left out, so its count can be short.", "Energies are from the valence-band top, and states are counted down to −12 eV. A shell may have gaps between its marks, so its centre is a mean and needn't be a level. Weight in a distant band can pull a mark far out, and the centre too.", "The shares of the highest filled and the lowest empty state are means over any states that are degenerate with them. Those within 0.3 eV can differ, since a flatter band nearby can outweigh that state.", "The rest of the states lies in shells that aren't named, such as most elements' outer s, or in no orbital, as between the atoms. Most metals' empty p shells aren't projected on, so their neighbours' counts and shares take in part of that weight.", "The d shell of Sm is wide enough to take in part of the neighbours' states, so its weight in the filled states can be too high.", "These states are calculated without spin–orbit coupling, which would split Se 4p.", "The remaining notes are on the crystal's structure and ground state.", "Sm is calculated as trivalent, with its 4f electrons held in the core, so their moment and levels are left out. Its PAW file is pslibrary's, regenerated with an added f projector that was set by agreement with VASP.", "Sm's empty 4f level may really lie below the conduction band, and narrow the gap.", "The gap in r²SCAN is usually too narrow, unless a real 4f level lies inside it."], "structure": {"cell": {"a": 7.38, "b": 7.104, "c": 8.974}, "sites": [["Sm", "4c", 0.1087, 0.25, 0.0382], ["Se", "4c", 0.213, 0.25, 0.6308], ["Cl", "4c", 0.4438, 0.25, 0.1823], ["O", "4c", 0.2519, 0.25, 0.8145], ["O", "8d", 0.143, 0.5754, 0.0688]], "relaxed_in": "r²SCAN", "starting_structure": "a calculated one from the Materials Project"}, "values": {"filled_shells": {"Sm 5d": {"electrons_per_atom": 1.2, "centre_eV": -2.57, "lower_mark_eV": -5.7, "upper_mark_eV": -0.9}, "Se 4p": {"electrons_per_atom": 2.1, "centre_eV": -4.49, "lower_mark_eV": -5.6, "upper_mark_eV": -0.8}, "Cl 3p": {"electrons_per_atom": 5.5, "centre_eV": -1.11, "lower_mark_eV": -2.1, "upper_mark_eV": -0.4}, "O 2p": {"electrons_per_atom": 4.8, "centre_eV": -2.3, "lower_mark_eV": -5.5, "upper_mark_eV": -0.5}}, "shares_within_0.3_eV_of_the_valence_band_top_percent": {"O 2p": 56, "Cl 3p": 21, "Se 4p": 10, "Sm 5d": 2, "the rest": 11}, "shares_within_0.3_eV_of_the_conduction_band_bottom_percent": {"Se 4p": 49, "Sm 5d": 18, "O 2p": 16, "the rest": 16}, "shares_of_the_highest_filled_state_percent": {"O 2p": 60, "Cl 3p": 18, "Se 4p": 10, "Sm 5d": 2, "the rest": 10}, "shares_of_the_lowest_empty_state_percent": {"Se 4p": 48, "Sm 5d": 20, "O 2p": 15, "the rest": 17}}, "ground_state": {"method": "r²SCAN", "program": "our DFT code", "energy_above_hull_meV_per_atom": 0, "magnetic_order_without_4f_moments": "none"}, "run_times": {"this_property": ["Our DFT code, r²SCAN single point with density of states (24 atoms, 48 k-points, 448-point k-mesh for the density of states): 48 s on 16 vCPUs (AMD EPYC)."]}}